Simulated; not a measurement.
{"formula": "Sc2O2S", "space_group": "P6_3/mmc", "property": "point defect", "of": {"defect": "N on S's site"}, "method": {"name": "HSE06 supercell at one k-point, with the atoms held where r²SCAN left them after a search in PBEsol, and corrected for its size, with a higher spin's energy counted from its closed shell's by a second code", "program": "VASP 6.6.1, with our DFT code for the band gap and the permittivities, our DFT code for the energy of a higher spin against its closed shell, and pydefect 0.10.1 for the correction", "known_error": "Only two deep acceptors' levels were checked, which were 0.06 and 0.13 eV deeper than measured. None of those checks against measurement had a state whose energy was counted from its closed shell's by a second code, as one is here."}, "notes": ["Charges from +1 to −1 were calculated, in a supercell of 90 atoms whose images lie 10.6 Å apart. There, at one mean-value k-point, away from Γ, VASP relaxed ten defect structures with PBEsol, and then, with r²SCAN, the best at each charge that the defect held. A relaxation stops, often at its first step in the second functional, once it is predicted to gain under 4 meV more in the first or 8 meV in the second, and that gain is counted. One that runs out of steps may have up to 50 meV left. The size correction (after Kumagai and Oba) uses a static permittivity of 15.2 to 19.6 by axis.", "The remaining notes are on the crystal's structure and ground state.", "The gap in r²SCAN is typically 20 to 30% too narrow, by our tests."], "caution": "Some of these results are doubtful; see the notes after them.", "structure": {"cell": {"a": 3.528, "c": 12.543}, "sites": [["Sc", "4f", "1/3", "2/3", 0.1065], ["O", "4f", "1/3", "2/3", 0.5652], ["S", "2b", 0, 0, 0.25]], "relaxed_in": "r²SCAN", "starting_structure": "a measured one from the Crystallography Open Database"}, "values": {"host_band_gap_eV": 3.18, "stable_charges": null, "transition_levels": [{"charges": "+1/0", "above_valence_band_eV": null, "below_conduction_band_eV": null}, {"charges": "0/-1", "above_valence_band_eV": 1.28, "below_conduction_band_eV": 1.91}]}, "ground_state": {"method": "r²SCAN", "program": "our DFT code", "energy_above_hull_meV_per_atom": 0, "magnetic_order": "none"}, "notes_on_the_results": {"notes": ["VASP then ran HSE06 on three of the defect's structures and on the perfect cell, with the atoms held. Those are the states that were stable in r²SCAN or might become so, and the hybrid hasn't tested any other charge. The valence-band top is the perfect cell's highest level, moved by r²SCAN's step from its k-point to the true top, and the gap of 3.2 eV is HSE06's by our DFT code.", "The level (0/−1) lies 1.28 eV above the valence-band top and 1.91 eV below the conduction-band bottom.", "At a charge of −1, it has 6 Sc at 2.35 to 2.83 Å and 6 O at 2.94 to 3.15 Å, where S had 6 Sc at 2.72 Å and 6 O at 3.09 Å. At a charge of 0, with one unpaired electron and 78% of the atoms' spin on one N, it has 4 Sc at 2.46 Å and 6 O at 2.86 to 3.17 Å, where S had 6 Sc at 2.72 Å and 6 O at 3.09 Å (of which 2 Sc are now 3.09 Å away), and lies 0.4 Å off the site. At a charge of +1, with two unpaired electrons and 76% of the atoms' spin on one N, it has 6 Sc at 2.68 to 2.80 Å and 6 O at 3.02 to 3.08 Å, where S had 6 Sc at 2.72 Å and 6 O at 3.09 Å.", "Where a closed shell's last filled and first empty orbitals lay close in energy and were at least partly localised, our DFT code relaxed it in r²SCAN both without spin and as a triplet. For the charge of +1, where they lay 0.18 eV apart, the triplet was then relaxed in VASP too, and there it lies 0.43 eV lower than the closed shell, and so takes its place. Our DFT code then ran HSE06 on both spins, each held at its own structure in r²SCAN. The higher spin's energy is VASP's for the closed shell plus our DFT code's difference, and its atoms' spins are our DFT code's, by Hirshfeld's partition. In HSE06 the triplet at +1 is 0.66 eV lower than the closed shell, and takes its place. No state with opposed spins and no net moment was sought.", "Each charge's spin was chosen at a k-point that splits degenerate levels, and in PBEsol unless another came close there or a triplet was run as above, so a higher one may be the true one. Only the nearest neighbours are listed, so longer bonds may be left out.", "HSE06 often makes so wide a gap too narrow, by a few tenths of an eV or, in the widest, by over 2 eV, so levels may lie further from one edge or both than is given, and one just inside the true gap may be missed.", "With two or more holes, this defect may have a lower structure than the search found, since the atoms around it can then bond or move in more ways than were tried. So the values that this is likeliest to change aren't given, and the others are for the structures that were found."]}, "run_times": {"this_property": ["Our DFT code, r²SCAN single point (10 atoms, 98 k-points): 7 s on 4 vCPUs (AMD EPYC).", "Our DFT code, HSE06 single point with band energies (10 atoms, 98 k-points, bands at 1 k-point): 37 s on 16 vCPUs (AMD EPYC).", "Our DFT code, r²SCAN single point with band energies (10 atoms, 192 k-points, bands at 4 k-points): 7 s on 4 vCPUs (AMD EPYC).", "Our DFT code, r²SCAN DFPT Γ-point phonons, permittivity and Born charges with their ground state (10 atoms, 98 k-points, further k-points of its own for the field's response): 21 s on 16 vCPUs (AMD EPYC).", "pydefect, finite-size charge corrections, 13 runs: 2 to 3 s each on 4 vCPUs, summing to 28 s.", "Our DFT code, r²SCAN relaxation of a supercell's atoms, to compare its spins, 2 runs (90 atoms, 1 k-point): 2.2 min (3 steps) and 13 min (spin-polarised, 8 steps) on 4 vCPUs (Intel Xeon).", "Our DFT code, HSE06 single point of a supercell, to compare its spins, 2 runs (90 atoms, 1 k-point): 6.5 min and 41 min (spin-polarised) on 4 vCPUs (Intel Xeon).", "Its runs, timed or not, include those on the perfect crystal, and the semilocal search for the defect's structures."]}}